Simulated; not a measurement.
{"material": "Pt in Cu", "family": "solutes and stacking faults in copper", "design": {"metal": "Cu", "solute": "Pt"}, "subject": "A solute's effect on the intrinsic stacking fault of an fcc metal", "method": "The DFT code: r²SCAN with PAW at 420 eV and Gaussian smearing of 0.2 eV, extrapolated to none. Periodic stacks of six close-packed layers of four atoms, with and without an intrinsic fault, have their atoms relaxed in a fixed cell, on a mesh of 15×15×5 k-points, or 17×17×6 in Cu. A solute's volume comes from the stress in a cube of 108 atoms, which the learned potential PET-OMat relaxes first. It has 6×6×6 k-points, or 3×3×3 where a solute off centre leaves too little symmetry, which moved three solutes' volumes by 0.3 to 0.8 Å³. Solutes from Ti to Co, Nb to Ru and Ta to Os are given a starting spin. If PET-OMat finds that a rattle lowers any stack with the solute, all four start from its rattled minima. Those stacks, and the ones with spin in Ag or Au, have 11×11×4 k-points, or 13×13×5 in Cu. Those with Fe or Co have 9×9×3, which moved their unrelaxed slopes by under 0.2 mJ/m². They are also relaxed from four random fillings of that atom's d shell, and the lowest state counts.", "check_against_measurements": {"summary": "Six pure metals' faults were compared with the medians of electron microscopy's values (among them Cockayne 1971, Stobbs 1971, Jenkins 1972, Carter 1977, Mills 1989 and Balk 2001), and the ratio between two of them was about 30% off. Five solutes' slopes were 1.6 mJ/m² off for each at.%, against 2.7 for predicting no change: Sn in Ag (Ruff 1967), and in Cu, where ours were all steeper, Al (Carter 1977 and others), Mn (Phil. Mag. A 56, 161, 1987), Zn (Howie 1961) and Ge (J. Phys. Soc. Japan 18 Suppl. II, 118, 1963), the last two being single alloys of 8 to 10 at.% that we set against other studies' pure Cu. A sixth, Mg in Al (Kritzinger 1967), whose measured change is within its own error, was missed by 36. Those slopes took the pure metal as the zero. After tests in thicker stacks the third layer replaced it, and the same five are then 0.95 mJ/m² off, which is no fresh test. Differences between solutes were tested only within Cu, while nothing checks a solute in Au or the added volume.", "properties": {"slope of the stacking-fault energy": {"bar": "missed, with an error of 1.6 mJ/m² on five solutes in Cu and Ag, which is just at the bar and beats the 2.7 of predicting no change, though counting an imprecise measurement in Al would make both about 15, and the slope's zero has since been changed", "least_change_taken_as_resolved": "2.4 mJ/m² per at.%"}}}, "limits": "All is at 0 K. The solute takes the place of a metal atom and lies at random, so it doesn't gather at the fault, and whether it would dissolve or precipitate isn't tested. Each solute has six images of itself two bond lengths away in its layer, with their spins parallel. The third layer is the slope's zero, which leaves out whatever the solute does from afar, as by swelling the lattice. For six solutes in Cu, five of them picked since their third layer lay far from the pure metal's value, stacks of twelve layers gave slopes within 1.0 mJ/m² of these with their own farthest layer as the zero, and within 2.6 with the pure metal as the zero. All four slopes that were checked in Cu were 0.4 to 1.2 mJ/m² too negative, so the sign of a slope smaller than that is unsure. Lower states are sought only in the stacks with Fe or Co, from four other starts, which may miss one. Any other cell with spin starts from one state.", "values": [{"property": "volume that one dissolved atom adds", "value": 4.856, "unit": "Å³"}, {"property": "stacking-fault energy of the pure metal", "value": 51.074, "unit": "mJ/m²"}, {"property": "slope of the stacking-fault energy", "value": 1.489, "unit": "mJ/m² per at.%"}], "report": "Cu is fcc here, with a = 3.577 Å and a bulk modulus of 163 GPa.\nIn the grain, Pt (in place of one Cu, 12 neighbours at 2.57 Å and the next at 3.59) changes the volume by +4.86 Å³, or +42% of one Cu atom's. The learned potential PET-OMat relaxed that cell, and r²SCAN's forces on it were too small to ask for a further step.\nAt 0 K, the intrinsic stacking fault of pure Cu costs 51.1 mJ/m². With Pt as a quarter of the first, second or third layer from the fault, it costs 66.4, 57.9 or 52.8. In so thin a stack the solute's images can shift all three alike, so the third is taken as the zero. A random solution has the first two's differences from it on both sides of the fault, so each at.% changes the fault's energy by +1.49 mJ/m².", "cells": [{"cell": "clean grain", "dft_version": "0.2.0", "k_mesh": [6, 6, 6], "energy_eV": -716173.368090774, "stress_GPa": [[-0.0239, 0.0, -0.0], [0.0, -0.0239, -0.0], [-0.0, -0.0, -0.0239]], "total_site_moment_bohr_magnetons": 0.0, "start_made_by": "the ideal lattice", "start_angstrom": {"symbols": ["Cu", "Cu", "Cu", "Cu", "Cu", "Cu", "Cu", "Cu", "Cu", "Cu", "Cu", "Cu", "Cu", "Cu", "Cu", "Cu", "Cu", "Cu", "Cu", "Cu", "Cu", "Cu", "Cu", "Cu", "Cu", "Cu", "Cu", "Cu", "Cu", "Cu", "Cu", "Cu", "Cu", "Cu", "Cu", "Cu", "Cu", "Cu", "Cu", "Cu", "Cu", "Cu", "Cu", "Cu", "Cu", "Cu", "Cu", "Cu", "Cu", "Cu", "Cu", "Cu", "Cu", "Cu", "Cu", "Cu", "Cu", "Cu", "Cu", "Cu", "Cu", "Cu", "Cu", "Cu", "Cu", "Cu", "Cu", "Cu", "Cu", "Cu", "Cu", "Cu", "Cu", "Cu", "Cu", "Cu", "Cu", "Cu", "Cu", "Cu", "Cu", "Cu", "Cu", "Cu", "Cu", "Cu", "Cu", "Cu", "Cu", "Cu", "Cu", "Cu", "Cu", "Cu", "Cu", "Cu", "Cu", "Cu", "Cu", "Cu", "Cu", "Cu", "Cu", "Cu", "Cu", "Cu", "Cu", "Cu"], "cell": [[10.7304, 0.0, 0.0], [0.0, 10.7304, 0.0], [0.0, 0.0, 10.7304]], "positions": [[0.0, 0.0, 0.0], [0.0, 1.7884, 1.7884], [1.7884, 0.0, 1.7884], [1.7884, 1.7884, 0.0], [0.0, 0.0, 3.5768], [0.0, 1.7884, 5.3652], [1.7884, 0.0, 5.3652], [1.7884, 1.7884, 3.5768], [0.0, 0.0, 7.1536], [0.0, 1.7884, 8.942], [1.7884, 0.0, 8.942], [1.7884, 1.7884, 7.1536], [0.0, 3.5768, 0.0], [0.0, 5.3652, 1.7884], [1.7884, 3.5768, 1.7884], [1.7884, 5.3652, 0.0], [0.0, 3.5768, 3.5768], [0.0, 5.3652, 5.3652], [1.7884, 3.5768, 5.3652], [1.7884, 5.3652, 3.5768], [0.0, 3.5768, 7.1536], [0.0, 5.3652, 8.942], [1.7884, 3.5768, 8.942], [1.7884, 5.3652, 7.1536], [0.0, 7.1536, 0.0], [0.0, 8.942, 1.7884], [1.7884, 7.1536, 1.7884], [1.7884, 8.942, 0.0], [0.0, 7.1536, 3.5768], [0.0, 8.942, 5.3652], [1.7884, 7.1536, 5.3652], [1.7884, 8.942, 3.5768], [0.0, 7.1536, 7.1536], [0.0, 8.942, 8.942], [1.7884, 7.1536, 8.942], [1.7884, 8.942, 7.1536], [3.5768, 0.0, 0.0], [3.5768, 1.7884, 1.7884], [5.3652, 0.0, 1.7884], [5.3652, 1.7884, 0.0], [3.5768, 0.0, 3.5768], [3.5768, 1.7884, 5.3652], [5.3652, 0.0, 5.3652], [5.3652, 1.7884, 3.5768], [3.5768, 0.0, 7.1536], [3.5768, 1.7884, 8.942], [5.3652, 0.0, 8.942], [5.3652, 1.7884, 7.1536], [3.5768, 3.5768, 0.0], [3.5768, 5.3652, 1.7884], [5.3652, 3.5768, 1.7884], [5.3652, 5.3652, 0.0], [3.5768, 3.5768, 3.5768], [3.5768, 5.3652, 5.3652], [5.3652, 3.5768, 5.3652], [5.3652, 5.3652, 3.5768], [3.5768, 3.5768, 7.1536], [3.5768, 5.3652, 8.942], [5.3652, 3.5768, 8.942], [5.3652, 5.3652, 7.1536], [3.5768, 7.1536, 0.0], [3.5768, 8.942, 1.7884], [5.3652, 7.1536, 1.7884], [5.3652, 8.942, 0.0], [3.5768, 7.1536, 3.5768], [3.5768, 8.942, 5.3652], [5.3652, 7.1536, 5.3652], [5.3652, 8.942, 3.5768], [3.5768, 7.1536, 7.1536], [3.5768, 8.942, 8.942], [5.3652, 7.1536, 8.942], [5.3652, 8.942, 7.1536], [7.1536, 0.0, 0.0], [7.1536, 1.7884, 1.7884], [8.942, 0.0, 1.7884], [8.942, 1.7884, 0.0], [7.1536, 0.0, 3.5768], [7.1536, 1.7884, 5.3652], [8.942, 0.0, 5.3652], [8.942, 1.7884, 3.5768], [7.1536, 0.0, 7.1536], [7.1536, 1.7884, 8.942], [8.942, 0.0, 8.942], [8.942, 1.7884, 7.1536], [7.1536, 3.5768, 0.0], [7.1536, 5.3652, 1.7884], [8.942, 3.5768, 1.7884], [8.942, 5.3652, 0.0], [7.1536, 3.5768, 3.5768], [7.1536, 5.3652, 5.3652], [8.942, 3.5768, 5.3652], [8.942, 5.3652, 3.5768], [7.1536, 3.5768, 7.1536], [7.1536, 5.3652, 8.942], [8.942, 3.5768, 8.942], [8.942, 5.3652, 7.1536], [7.1536, 7.1536, 0.0], [7.1536, 8.942, 1.7884], [8.942, 7.1536, 1.7884], [8.942, 8.942, 0.0], [7.1536, 7.1536, 3.5768], [7.1536, 8.942, 5.3652], [8.942, 7.1536, 5.3652], [8.942, 8.942, 3.5768], [7.1536, 7.1536, 7.1536], [7.1536, 8.942, 8.942], [8.942, 7.1536, 8.942], [8.942, 8.942, 7.1536]]}, "relaxed_by_dft_angstrom": {"symbols": ["Cu", "Cu", "Cu", "Cu", "Cu", "Cu", "Cu", "Cu", "Cu", "Cu", "Cu", "Cu", "Cu", "Cu", "Cu", "Cu", "Cu", "Cu", "Cu", "Cu", "Cu", "Cu", "Cu", "Cu", "Cu", "Cu", "Cu", "Cu", "Cu", "Cu", "Cu", "Cu", "Cu", "Cu", "Cu", "Cu", "Cu", "Cu", "Cu", "Cu", "Cu", "Cu", "Cu", "Cu", "Cu", "Cu", "Cu", "Cu", "Cu", "Cu", "Cu", "Cu", "Cu", "Cu", "Cu", "Cu", "Cu", "Cu", "Cu", "Cu", "Cu", "Cu", "Cu", "Cu", "Cu", "Cu", "Cu", "Cu", "Cu", "Cu", "Cu", "Cu", "Cu", "Cu", "Cu", "Cu", "Cu", "Cu", "Cu", "Cu", "Cu", "Cu", "Cu", "Cu", "Cu", "Cu", "Cu", "Cu", "Cu", "Cu", "Cu", "Cu", "Cu", "Cu", "Cu", "Cu", "Cu", "Cu", "Cu", "Cu", "Cu", "Cu", "Cu", "Cu", "Cu", "Cu", "Cu", "Cu"], "cell": [[10.7304, 0.0, 0.0], [0.0, 10.7304, 0.0], [0.0, 0.0, 10.7304]], "positions": [[-0.0, -0.0, -0.0], [-0.0, 1.7884, 1.7884], [1.7884, -0.0, 1.7884], [1.7884, 1.7884, -0.0], [-0.0, -0.0, 3.5768], [-0.0, 1.7884, 5.3652], [1.7884, -0.0, 5.3652], [1.7884, 1.7884, 3.5768], [-0.0, -0.0, 7.1536], [-0.0, 1.7884, 8.942], [1.7884, -0.0, 8.942], [1.7884, 1.7884, 7.1536], [-0.0, 3.5768, -0.0], [-0.0, 5.3652, 1.7884], [1.7884, 3.5768, 1.7884], [1.7884, 5.3652, -0.0], [-0.0, 3.5768, 3.5768], [-0.0, 5.3652, 5.3652], [1.7884, 3.5768, 5.3652], [1.7884, 5.3652, 3.5768], [-0.0, 3.5768, 7.1536], [-0.0, 5.3652, 8.942], [1.7884, 3.5768, 8.942], [1.7884, 5.3652, 7.1536], [-0.0, 7.1536, -0.0], [-0.0, 8.942, 1.7884], [1.7884, 7.1536, 1.7884], [1.7884, 8.942, -0.0], [-0.0, 7.1536, 3.5768], [-0.0, 8.942, 5.3652], [1.7884, 7.1536, 5.3652], [1.7884, 8.942, 3.5768], [-0.0, 7.1536, 7.1536], [-0.0, 8.942, 8.942], [1.7884, 7.1536, 8.942], [1.7884, 8.942, 7.1536], [3.5768, -0.0, -0.0], [3.5768, 1.7884, 1.7884], [5.3652, -0.0, 1.7884], [5.3652, 1.7884, -0.0], [3.5768, -0.0, 3.5768], [3.5768, 1.7884, 5.3652], [5.3652, -0.0, 5.3652], [5.3652, 1.7884, 3.5768], [3.5768, -0.0, 7.1536], [3.5768, 1.7884, 8.942], [5.3652, -0.0, 8.942], [5.3652, 1.7884, 7.1536], [3.5768, 3.5768, -0.0], [3.5768, 5.3652, 1.7884], [5.3652, 3.5768, 1.7884], [5.3652, 5.3652, -0.0], [3.5768, 3.5768, 3.5768], [3.5768, 5.3652, 5.3652], [5.3652, 3.5768, 5.3652], [5.3652, 5.3652, 3.5768], [3.5768, 3.5768, 7.1536], [3.5768, 5.3652, 8.942], [5.3652, 3.5768, 8.942], [5.3652, 5.3652, 7.1536], [3.5768, 7.1536, -0.0], [3.5768, 8.942, 1.7884], [5.3652, 7.1536, 1.7884], [5.3652, 8.942, -0.0], [3.5768, 7.1536, 3.5768], [3.5768, 8.942, 5.3652], [5.3652, 7.1536, 5.3652], [5.3652, 8.942, 3.5768], [3.5768, 7.1536, 7.1536], [3.5768, 8.942, 8.942], [5.3652, 7.1536, 8.942], [5.3652, 8.942, 7.1536], [7.1536, -0.0, -0.0], [7.1536, 1.7884, 1.7884], [8.942, -0.0, 1.7884], [8.942, 1.7884, -0.0], [7.1536, -0.0, 3.5768], [7.1536, 1.7884, 5.3652], [8.942, -0.0, 5.3652], [8.942, 1.7884, 3.5768], [7.1536, -0.0, 7.1536], [7.1536, 1.7884, 8.942], [8.942, -0.0, 8.942], [8.942, 1.7884, 7.1536], [7.1536, 3.5768, -0.0], [7.1536, 5.3652, 1.7884], [8.942, 3.5768, 1.7884], [8.942, 5.3652, -0.0], [7.1536, 3.5768, 3.5768], [7.1536, 5.3652, 5.3652], [8.942, 3.5768, 5.3652], [8.942, 5.3652, 3.5768], [7.1536, 3.5768, 7.1536], [7.1536, 5.3652, 8.942], [8.942, 3.5768, 8.942], [8.942, 5.3652, 7.1536], [7.1536, 7.1536, -0.0], [7.1536, 8.942, 1.7884], [8.942, 7.1536, 1.7884], [8.942, 8.942, -0.0], [7.1536, 7.1536, 3.5768], [7.1536, 8.942, 5.3652], [8.942, 7.1536, 5.3652], [8.942, 8.942, 3.5768], [7.1536, 7.1536, 7.1536], [7.1536, 8.942, 8.942], [8.942, 7.1536, 8.942], [8.942, 8.942, 7.1536]]}}, {"cell": "grain with one Pt", "site": "in place of one Cu, 12 neighbours at 2.57 Å and the next at 3.59", "energy_from_the_grain_eV": 0.0, "k_mesh": [6, 6, 6], "energy_eV": -722079.5093745104, "stress_GPa": [[-0.6653, 0.0, -0.0], [0.0, -0.6653, -0.0], [-0.0, -0.0, -0.6653]], "total_site_moment_bohr_magnetons": 0.0, "start_made_by": "relaxation in the learned potential PET-OMat", "start_angstrom": {"symbols": ["Pt", "Cu", "Cu", "Cu", "Cu", "Cu", "Cu", "Cu", "Cu", "Cu", "Cu", "Cu", "Cu", "Cu", "Cu", "Cu", "Cu", "Cu", "Cu", "Cu", "Cu", "Cu", "Cu", "Cu", "Cu", "Cu", "Cu", "Cu", "Cu", "Cu", "Cu", "Cu", "Cu", "Cu", "Cu", "Cu", "Cu", "Cu", "Cu", "Cu", "Cu", "Cu", "Cu", "Cu", "Cu", "Cu", "Cu", "Cu", "Cu", "Cu", "Cu", "Cu", "Cu", "Cu", "Cu", "Cu", "Cu", "Cu", "Cu", "Cu", "Cu", "Cu", "Cu", "Cu", "Cu", "Cu", "Cu", "Cu", "Cu", "Cu", "Cu", "Cu", "Cu", "Cu", "Cu", "Cu", "Cu", "Cu", "Cu", "Cu", "Cu", "Cu", "Cu", "Cu", "Cu", "Cu", "Cu", "Cu", "Cu", "Cu", "Cu", "Cu", "Cu", "Cu", "Cu", "Cu", "Cu", "Cu", "Cu", "Cu", "Cu", "Cu", "Cu", "Cu", "Cu", "Cu", "Cu", "Cu"], "cell": [[10.7304, 0.0, 0.0], [0.0, 10.7304, 0.0], [0.0, 0.0, 10.7304]], "positions": [[0.001142, 0.002503, 0.005775], [0.001142, 1.822088, 1.82536], [1.820727, 0.002503, 1.82536], [1.820727, 1.822088, 0.005775], [0.001142, 0.002503, 3.591946], [0.001142, 1.794355, 5.370975], [1.792994, 0.002503, 5.370975], [1.795039, 1.796401, 3.592075], [0.001142, 0.002503, 7.150004], [0.001142, 1.822088, 8.91659], [1.820727, 0.002503, 8.91659], [1.795039, 1.796401, 7.149875], [0.001142, 3.588675, 0.005775], [0.001142, 5.367703, 1.797627], [1.795039, 3.588803, 1.799673], [1.792994, 5.367703, 0.005775], [0.001142, 3.585531, 3.588803], [0.001142, 5.367703, 5.370975], [1.79241, 3.583214, 5.370975], [1.79241, 5.367703, 3.586486], [0.001142, 3.585531, 7.153148], [0.001142, 5.367703, 8.944323], [1.795039, 3.588803, 8.942278], [1.79241, 5.367703, 7.155464], [0.001142, 7.146732, 0.005775], [0.001142, 8.913318, 1.82536], [1.795039, 7.146604, 1.799673], [1.820727, 8.913318, 0.005775], [0.001142, 7.149876, 3.588803], [0.001142, 8.941051, 5.370975], [1.79241, 7.152192, 5.370975], [1.795039, 8.939006, 3.592075], [0.001142, 7.149876, 7.153148], [0.001142, 8.913318, 8.91659], [1.795039, 7.146604, 8.942278], [1.795039, 8.939006, 7.149875], [3.587313, 0.002503, 0.005775], [3.587441, 1.796401, 1.799673], [5.366342, 0.002503, 1.797627], [5.366342, 1.794355, 0.005775], [3.584169, 0.002503, 3.588803], [3.581853, 1.793772, 5.370975], [5.366342, 0.002503, 5.370975], [5.366342, 1.793772, 3.586486], [3.584169, 0.002503, 7.153148], [3.587441, 1.796401, 8.942278], [5.366342, 0.002503, 8.944323], [5.366342, 1.793772, 7.155464], [3.584169, 3.585531, 0.005775], [3.581853, 5.367703, 1.797044], [5.366342, 3.583214, 1.797044], [5.366342, 5.367703, 0.005775], [3.580898, 3.582259, 3.585531], [3.580261, 5.367703, 5.370975], [5.366342, 3.581623, 5.370975], [5.366342, 5.367703, 3.584895], [3.580898, 3.582259, 7.156419], [3.581853, 5.367703, 8.944906], [5.366342, 3.583214, 8.944906], [5.366342, 5.367703, 7.157056], [3.584169, 7.149876, 0.005775], [3.587441, 8.939006, 1.799673], [5.366342, 7.152192, 1.797044], [5.366342, 8.941051, 0.005775], [3.580898, 7.153147, 3.585531], [3.581853, 8.941634, 5.370975], [5.366342, 7.153784, 5.370975], [5.366342, 8.941634, 3.586486], [3.580898, 7.153147, 7.156419], [3.587441, 8.939006, 8.942278], [5.366342, 7.152192, 8.944906], [5.366342, 8.941634, 7.155464], [7.14537, 0.002503, 0.005775], [7.145242, 1.796401, 1.799673], [8.911957, 0.002503, 1.82536], [8.911957, 1.822088, 0.005775], [7.148514, 0.002503, 3.588803], [7.150831, 1.793772, 5.370975], [8.93969, 0.002503, 5.370975], [8.937644, 1.796401, 3.592075], [7.148514, 0.002503, 7.153148], [7.145242, 1.796401, 8.942278], [8.911957, 0.002503, 8.91659], [8.937644, 1.796401, 7.149875], [7.148514, 3.585531, 0.005775], [7.150831, 5.367703, 1.797044], [8.937644, 3.588803, 1.799673], [8.93969, 5.367703, 0.005775], [7.151786, 3.582259, 3.585531], [7.152422, 5.367703, 5.370975], [8.940273, 3.583214, 5.370975], [8.940273, 5.367703, 3.586486], [7.151786, 3.582259, 7.156419], [7.150831, 5.367703, 8.944906], [8.937644, 3.588803, 8.942278], [8.940273, 5.367703, 7.155464], [7.148514, 7.149876, 0.005775], [7.145242, 8.939006, 1.799673], [8.937644, 7.146604, 1.799673], [8.911957, 8.913318, 0.005775], [7.151786, 7.153147, 3.585531], [7.150831, 8.941634, 5.370975], [8.940273, 7.152192, 5.370975], [8.937644, 8.939006, 3.592075], [7.151786, 7.153147, 7.156419], [7.145242, 8.939006, 8.942278], [8.937644, 7.146604, 8.942278], [8.937644, 8.939006, 7.149875]]}, "relaxed_by_dft_angstrom": {"symbols": ["Pt", "Cu", "Cu", "Cu", "Cu", "Cu", "Cu", "Cu", "Cu", "Cu", "Cu", "Cu", "Cu", "Cu", "Cu", "Cu", "Cu", "Cu", "Cu", "Cu", "Cu", "Cu", "Cu", "Cu", "Cu", "Cu", "Cu", "Cu", "Cu", "Cu", "Cu", "Cu", "Cu", "Cu", "Cu", "Cu", "Cu", "Cu", "Cu", "Cu", "Cu", "Cu", "Cu", "Cu", "Cu", "Cu", "Cu", "Cu", "Cu", "Cu", "Cu", "Cu", "Cu", "Cu", "Cu", "Cu", "Cu", "Cu", "Cu", "Cu", "Cu", "Cu", "Cu", "Cu", "Cu", "Cu", "Cu", "Cu", "Cu", "Cu", "Cu", "Cu", "Cu", "Cu", "Cu", "Cu", "Cu", "Cu", "Cu", "Cu", "Cu", "Cu", "Cu", "Cu", "Cu", "Cu", "Cu", "Cu", "Cu", "Cu", "Cu", "Cu", "Cu", "Cu", "Cu", "Cu", "Cu", "Cu", "Cu", "Cu", "Cu", "Cu", "Cu", "Cu", "Cu", "Cu", "Cu", "Cu"], "cell": [[10.7304, 0.0, 0.0], [0.0, 10.7304, 0.0], [0.0, 0.0, 10.7304]], "positions": [[0.001142, 0.002503, 0.005775], [0.001142, 1.822088, 1.82536], [1.820727, 0.002503, 1.82536], [1.820727, 1.822088, 0.005775], [0.001142, 0.002503, 3.591946], [0.001142, 1.794355, 5.370975], [1.792994, 0.002503, 5.370975], [1.795039, 1.796401, 3.592075], [0.001142, 0.002503, 7.150004], [0.001142, 1.822088, 8.91659], [1.820727, 0.002503, 8.91659], [1.795039, 1.796401, 7.149875], [0.001142, 3.588674, 0.005775], [0.001142, 5.367703, 1.797627], [1.795039, 3.588803, 1.799673], [1.792994, 5.367703, 0.005775], [0.001142, 3.585531, 3.588803], [0.001142, 5.367703, 5.370975], [1.792411, 3.583214, 5.370975], [1.792411, 5.367703, 3.586486], [0.001142, 3.585531, 7.153148], [0.001142, 5.367703, 8.944323], [1.795039, 3.588803, 8.942278], [1.792411, 5.367703, 7.155464], [0.001142, 7.146732, 0.005775], [0.001142, 8.913318, 1.82536], [1.795039, 7.146604, 1.799673], [1.820727, 8.913318, 0.005775], [0.001142, 7.149876, 3.588803], [0.001142, 8.941051, 5.370975], [1.792411, 7.152192, 5.370975], [1.795039, 8.939006, 3.592075], [0.001142, 7.149876, 7.153148], [0.001142, 8.913318, 8.91659], [1.795039, 7.146604, 8.942278], [1.795039, 8.939006, 7.149875], [3.587313, 0.002503, 0.005775], [3.587441, 1.796401, 1.799673], [5.366342, 0.002503, 1.797627], [5.366342, 1.794355, 0.005775], [3.584169, 0.002503, 3.588803], [3.581853, 1.793772, 5.370975], [5.366342, 0.002503, 5.370975], [5.366342, 1.793772, 3.586486], [3.584169, 0.002503, 7.153148], [3.587441, 1.796401, 8.942278], [5.366342, 0.002503, 8.944323], [5.366342, 1.793772, 7.155464], [3.584169, 3.585531, 0.005775], [3.581853, 5.367703, 1.797044], [5.366342, 3.583214, 1.797044], [5.366342, 5.367703, 0.005775], [3.580898, 3.582259, 3.585531], [3.580261, 5.367703, 5.370975], [5.366342, 3.581623, 5.370975], [5.366342, 5.367703, 3.584895], [3.580898, 3.582259, 7.156419], [3.581853, 5.367703, 8.944906], [5.366342, 3.583214, 8.944906], [5.366342, 5.367703, 7.157056], [3.584169, 7.149876, 0.005775], [3.587441, 8.939006, 1.799673], [5.366342, 7.152192, 1.797044], [5.366342, 8.941051, 0.005775], [3.580898, 7.153147, 3.585531], [3.581853, 8.941634, 5.370975], [5.366342, 7.153784, 5.370975], [5.366342, 8.941634, 3.586486], [3.580898, 7.153147, 7.156419], [3.587441, 8.939006, 8.942278], [5.366342, 7.152192, 8.944906], [5.366342, 8.941634, 7.155464], [7.14537, 0.002503, 0.005775], [7.145242, 1.796401, 1.799673], [8.911957, 0.002503, 1.82536], [8.911957, 1.822088, 0.005775], [7.148514, 0.002503, 3.588803], [7.150831, 1.793772, 5.370975], [8.93969, 0.002503, 5.370975], [8.937644, 1.796401, 3.592075], [7.148514, 0.002503, 7.153148], [7.145242, 1.796401, 8.942278], [8.911957, 0.002503, 8.91659], [8.937644, 1.796401, 7.149875], [7.148514, 3.585531, 0.005775], [7.150831, 5.367703, 1.797044], [8.937644, 3.588803, 1.799673], [8.93969, 5.367703, 0.005775], [7.151786, 3.582259, 3.585531], [7.152422, 5.367703, 5.370975], [8.940273, 3.583214, 5.370975], [8.940273, 5.367703, 3.586486], [7.151786, 3.582259, 7.156419], [7.150831, 5.367703, 8.944906], [8.937644, 3.588803, 8.942278], [8.940273, 5.367703, 7.155464], [7.148514, 7.149876, 0.005775], [7.145242, 8.939006, 1.799673], [8.937644, 7.146604, 1.799673], [8.911957, 8.913318, 0.005775], [7.151786, 7.153147, 3.585531], [7.150831, 8.941634, 5.370975], [8.940273, 7.152192, 5.370975], [8.937644, 8.939006, 3.592075], [7.151786, 7.153147, 7.156419], [7.145242, 8.939006, 8.942278], [8.937644, 7.146604, 8.942278], [8.937644, 8.939006, 7.149875]]}}, {"cell": "close-packed stack, pure, with no fault", "dft_version": "0.2.0", "k_mesh": [17, 17, 6], "energy_eV": -159149.63501118048, "stress_GPa": [[0.0188, -0.0, 0.0], [-0.0, 0.0188, -0.0], [0.0, -0.0, -0.026]], "total_site_moment_bohr_magnetons": 0.0, "start_made_by": "the ideal lattice", "start_angstrom": {"symbols": ["Cu", "Cu", "Cu", "Cu", "Cu", "Cu", "Cu", "Cu", "Cu", "Cu", "Cu", "Cu", "Cu", "Cu", "Cu", "Cu", "Cu", "Cu", "Cu", "Cu", "Cu", "Cu", "Cu", "Cu"], "cell": [[5.058642, -0.0, 0.0], [2.529321, 4.380912, 0.0], [0.0, -0.0, 12.391091]], "positions": [[0.0, 0.0, 0.0], [1.26466, 2.190456, 0.0], [2.529321, -0.0, 0.0], [3.793981, 2.190456, 0.0], [1.26466, 0.730152, 2.065182], [2.529321, 2.920608, 2.065182], [3.793981, 0.730152, 2.065182], [5.058642, 2.920608, 2.065182], [2.529321, 1.460304, 4.130364], [3.793981, 3.65076, 4.130364], [5.058642, 1.460304, 4.130364], [6.323302, 3.65076, 4.130364], [3.793981, 2.190456, 6.195546], [2.529321, -0.0, 6.195546], [1.26466, 2.190456, 6.195546], [0.0, -0.0, 6.195546], [5.058642, 2.920608, 8.260728], [3.793981, 0.730152, 8.260728], [2.529321, 2.920608, 8.260728], [1.26466, 0.730152, 8.260728], [6.323302, 3.65076, 10.32591], [5.058642, 1.460304, 10.32591], [3.793981, 3.65076, 10.32591], [2.529321, 1.460304, 10.32591]]}, "relaxed_by_dft_angstrom": {"symbols": ["Cu", "Cu", "Cu", "Cu", "Cu", "Cu", "Cu", "Cu", "Cu", "Cu", "Cu", "Cu", "Cu", "Cu", "Cu", "Cu", "Cu", "Cu", "Cu", "Cu", "Cu", "Cu", "Cu", "Cu"], "cell": [[5.058642, 0.0, 0.0], [2.529321, 4.380912, 0.0], [0.0, 0.0, 12.391091]], "positions": [[-0.0, -0.0, 0.0], [1.26466, 2.190456, 0.0], [2.529321, -0.0, 0.0], [3.793981, 2.190456, 0.0], [1.26466, 0.730152, 2.065182], [2.529321, 2.920608, 2.065182], [3.793981, 0.730152, 2.065182], [5.058642, 2.920608, 2.065182], [2.529321, 1.460304, 4.130364], [3.793981, 3.65076, 4.130364], [5.058642, 1.460304, 4.130364], [6.323302, 3.65076, 4.130364], [3.793981, 2.190456, 6.195546], [2.529321, -0.0, 6.195546], [1.26466, 2.190456, 6.195546], [-0.0, -0.0, 6.195546], [5.058642, 2.920608, 8.260728], [3.793981, 0.730152, 8.260728], [2.529321, 2.920608, 8.260728], [1.26466, 0.730152, 8.260728], [6.323302, 3.65076, 10.32591], [5.058642, 1.460304, 10.32591], [3.793981, 3.65076, 10.32591], [2.529321, 1.460304, 10.32591]]}}, {"cell": "close-packed stack, pure, with a fault", "dft_version": "0.2.0", "k_mesh": [17, 17, 6], "energy_eV": -159149.56436518327, "stress_GPa": [[0.0863, -0.001, 0.0045], [-0.001, 0.0851, -0.0026], [0.0045, -0.0026, -0.3107]], "total_site_moment_bohr_magnetons": 0.0, "start_made_by": "the ideal lattice", "start_angstrom": {"symbols": ["Cu", "Cu", "Cu", "Cu", "Cu", "Cu", "Cu", "Cu", "Cu", "Cu", "Cu", "Cu", "Cu", "Cu", "Cu", "Cu", "Cu", "Cu", "Cu", "Cu", "Cu", "Cu", "Cu", "Cu"], "cell": [[5.058642, -0.0, 0.0], [2.529321, 4.380912, 0.0], [-1.26466, 0.730152, 12.391091]], "positions": [[0.0, 0.0, 0.0], [1.26466, 2.190456, 0.0], [2.529321, -0.0, 0.0], [3.793981, 2.190456, 0.0], [1.26466, 0.730152, 2.065182], [2.529321, 2.920608, 2.065182], [3.793981, 0.730152, 2.065182], [5.058642, 2.920608, 2.065182], [2.529321, 1.460304, 4.130364], [3.793981, 3.65076, 4.130364], [5.058642, 1.460304, 4.130364], [6.323302, 3.65076, 4.130364], [3.793981, 2.190456, 6.195546], [5.058642, 4.380912, 6.195546], [1.26466, 2.190456, 6.195546], [2.529321, 4.380912, 6.195546], [5.058642, 2.920608, 8.260728], [3.793981, 0.730152, 8.260728], [2.529321, 2.920608, 8.260728], [1.26466, 0.730152, 8.260728], [1.26466, 3.65076, 10.32591], [0.0, 1.460304, 10.32591], [3.793981, 3.65076, 10.32591], [2.529321, 1.460304, 10.32591]]}, "relaxed_by_dft_angstrom": {"symbols": ["Cu", "Cu", "Cu", "Cu", "Cu", "Cu", "Cu", "Cu", "Cu", "Cu", "Cu", "Cu", "Cu", "Cu", "Cu", "Cu", "Cu", "Cu", "Cu", "Cu", "Cu", "Cu", "Cu", "Cu"], "cell": [[5.058642, 0.0, 0.0], [2.529321, 4.380912, 0.0], [-1.26466, 0.730152, 12.391091]], "positions": [[2.9e-05, -1.7e-05, 0.003569], [1.264689, 2.190439, 0.003569], [2.52935, -1.7e-05, 0.003569], [3.79401, 2.190439, 0.003569], [1.264682, 0.730139, 2.069665], [2.529342, 2.920595, 2.069665], [3.794003, 0.730139, 2.069665], [5.058663, 2.920595, 2.069665], [2.52933, 1.460299, 4.131481], [3.793991, 3.650755, 4.131481], [5.058651, 1.460299, 4.131481], [6.323312, 3.650755, 4.131481], [3.793972, 2.190461, 6.194429], [5.058632, 4.380917, 6.194429], [1.264651, 2.190461, 6.194429], [2.529311, 4.380917, 6.194429], [5.05862, 2.920621, 8.256245], [3.79396, 0.730165, 8.256245], [2.529299, 2.920621, 8.256245], [1.264639, 0.730165, 8.256245], [1.264631, 3.650777, 10.322341], [-2.9e-05, 1.460321, 10.322341], [3.793952, 3.650777, 10.322341], [2.529292, 1.460321, 10.322341]]}}, {"cell": "close-packed stack, one Pt, with no fault", "k_mesh": [17, 17, 6], "energy_eV": -165055.81535882325, "stress_GPa": [[-0.2136, -0.0, 0.0], [-0.0, -0.2136, -0.0], [0.0, -0.0, 0.3582]], "total_site_moment_bohr_magnetons": 0.0, "start_made_by": "the ideal lattice", "start_angstrom": {"symbols": ["Pt", "Cu", "Cu", "Cu", "Cu", "Cu", "Cu", "Cu", "Cu", "Cu", "Cu", "Cu", "Cu", "Cu", "Cu", "Cu", "Cu", "Cu", "Cu", "Cu", "Cu", "Cu", "Cu", "Cu"], "cell": [[5.08834, 0.0, -0.0], [2.54417, 4.406632, -0.0], [0.0, 0.0, 12.463838]], "positions": [[0.0, 0.0, 0.0], [1.272085, 2.203316, -0.0], [2.54417, 0.0, -0.0], [3.816255, 2.203316, -0.0], [1.272085, 0.734439, 2.077306], [2.54417, 2.937755, 2.077306], [3.816255, 0.734439, 2.077306], [5.08834, 2.937755, 2.077306], [2.54417, 1.468877, 4.154613], [3.816255, 3.672193, 4.154613], [5.08834, 1.468877, 4.154613], [6.360425, 3.672193, 4.154613], [3.816255, 2.203316, 6.231919], [2.54417, 0.0, 6.231919], [1.272085, 2.203316, 6.231919], [0.0, 0.0, 6.231919], [5.08834, 2.937755, 8.309225], [3.816255, 0.734439, 8.309225], [2.54417, 2.937755, 8.309225], [1.272085, 0.734439, 8.309225], [6.360425, 3.672193, 10.386531], [5.08834, 1.468877, 10.386531], [3.816255, 3.672193, 10.386531], [2.54417, 1.468877, 10.386531]]}, "relaxed_by_dft_angstrom": {"symbols": ["Pt", "Cu", "Cu", "Cu", "Cu", "Cu", "Cu", "Cu", "Cu", "Cu", "Cu", "Cu", "Cu", "Cu", "Cu", "Cu", "Cu", "Cu", "Cu", "Cu", "Cu", "Cu", "Cu", "Cu"], "cell": [[5.08834, 0.0, 0.0], [2.54417, 4.406632, 0.0], [0.0, 0.0, 12.463838]], "positions": [[-0.0, -0.0, -0.0], [1.272085, 2.203316, -0.0], [2.54417, -0.0, -0.0], [3.816255, 2.203316, -0.0], [1.284482, 0.741596, 2.125637], [2.54417, 2.92344, 2.125637], [3.803858, 0.741596, 2.125637], [5.08834, 2.937755, 2.099789], [2.54417, 1.468877, 4.173225], [3.818309, 3.671008, 4.172278], [5.08834, 1.471249, 4.172278], [6.358371, 3.671008, 4.172278], [3.816255, 2.203316, 6.231919], [2.54417, -0.0, 6.231919], [1.272085, 2.203316, 6.231919], [-0.0, -0.0, 6.231919], [5.08834, 2.937755, 8.290612], [3.814201, 0.735624, 8.29156], [2.54417, 2.935383, 8.29156], [1.274139, 0.735624, 8.29156], [6.348028, 3.665036, 10.338201], [5.08834, 1.483192, 10.338201], [3.828652, 3.665036, 10.338201], [2.54417, 1.468877, 10.364049]]}}, {"cell": "close-packed stack, one Pt in layer 1 from a fault", "k_mesh": [17, 17, 6], "energy_eV": -165055.72249085113, "stress_GPa": [[-0.1085, 0.0036, -0.0258], [0.0036, -0.1043, 0.0149], [-0.0258, 0.0149, -0.0949]], "total_site_moment_bohr_magnetons": 0.0, "start_made_by": "the ideal lattice", "start_angstrom": {"symbols": ["Pt", "Cu", "Cu", "Cu", "Cu", "Cu", "Cu", "Cu", "Cu", "Cu", "Cu", "Cu", "Cu", "Cu", "Cu", "Cu", "Cu", "Cu", "Cu", "Cu", "Cu", "Cu", "Cu", "Cu"], "cell": [[5.08834, 0.0, -0.0], [2.54417, 4.406632, -0.0], [-1.272085, 0.734439, 12.463838]], "positions": [[0.0, 0.0, 0.0], [1.272085, 2.203316, -0.0], [2.54417, 0.0, -0.0], [3.816255, 2.203316, -0.0], [1.272085, 0.734439, 2.077306], [2.54417, 2.937755, 2.077306], [3.816255, 0.734439, 2.077306], [5.08834, 2.937755, 2.077306], [2.54417, 1.468877, 4.154613], [3.816255, 3.672193, 4.154613], [5.08834, 1.468877, 4.154613], [6.360425, 3.672193, 4.154613], [3.816255, 2.203316, 6.231919], [5.08834, 4.406632, 6.231919], [1.272085, 2.203316, 6.231919], [2.54417, 4.406632, 6.231919], [5.08834, 2.937755, 8.309225], [3.816255, 0.734439, 8.309225], [2.54417, 2.937755, 8.309225], [1.272085, 0.734439, 8.309225], [1.272085, 3.672193, 10.386531], [0.0, 1.468877, 10.386531], [3.816255, 3.672193, 10.386531], [2.54417, 1.468877, 10.386531]]}, "relaxed_by_dft_angstrom": {"symbols": ["Pt", "Cu", "Cu", "Cu", "Cu", "Cu", "Cu", "Cu", "Cu", "Cu", "Cu", "Cu", "Cu", "Cu", "Cu", "Cu", "Cu", "Cu", "Cu", "Cu", "Cu", "Cu", "Cu", "Cu"], "cell": [[5.08834, 0.0, 0.0], [2.54417, 4.406632, 0.0], [-1.272085, 0.734439, 12.463838]], "positions": [[0.000112, -6.5e-05, 0.008339], [1.27424, 2.202072, 0.001918], [2.544205, 0.00242, 0.001955], [3.814177, 2.202075, 0.001955], [1.284964, 0.741668, 2.133271], [2.544348, 2.922986, 2.133271], [3.803111, 0.742027, 2.13136], [5.08806, 2.937916, 2.096817], [2.544853, 1.468483, 4.178482], [3.82034, 3.669835, 4.174152], [5.087489, 1.473373, 4.171459], [6.356106, 3.670682, 4.171459], [3.816841, 2.2031, 6.233504], [5.08882, 4.406233, 6.233504], [1.271397, 2.203713, 6.230279], [2.543689, 4.40691, 6.224485], [5.087043, 2.938504, 8.288242], [3.817644, 0.733637, 8.284827], [2.545731, 2.940092, 8.286677], [1.270841, 0.731918, 8.286677], [1.271627, 3.66121, 10.333709], [0.009283, 1.474766, 10.333709], [3.816674, 3.671951, 10.366931], [2.535164, 1.474077, 10.331395]]}}, {"cell": "close-packed stack, one Pt in layer 2 from a fault", "k_mesh": [17, 17, 6], "energy_eV": -165055.7343937733, "stress_GPa": [[-0.1096, -0.0019, -0.0372], [-0.0019, -0.1117, 0.0215], [-0.0372, 0.0215, -0.0709]], "total_site_moment_bohr_magnetons": 0.0, "start_made_by": "the ideal lattice", "start_angstrom": {"symbols": ["Cu", "Cu", "Cu", "Cu", "Pt", "Cu", "Cu", "Cu", "Cu", "Cu", "Cu", "Cu", "Cu", "Cu", "Cu", "Cu", "Cu", "Cu", "Cu", "Cu", "Cu", "Cu", "Cu", "Cu"], "cell": [[5.08834, 0.0, -0.0], [2.54417, 4.406632, -0.0], [-1.272085, 0.734439, 12.463838]], "positions": [[0.0, 0.0, 0.0], [1.272085, 2.203316, -0.0], [2.54417, 0.0, -0.0], [3.816255, 2.203316, -0.0], [1.272085, 0.734439, 2.077306], [2.54417, 2.937755, 2.077306], [3.816255, 0.734439, 2.077306], [5.08834, 2.937755, 2.077306], [2.54417, 1.468877, 4.154613], [3.816255, 3.672193, 4.154613], [5.08834, 1.468877, 4.154613], [6.360425, 3.672193, 4.154613], [3.816255, 2.203316, 6.231919], [5.08834, 4.406632, 6.231919], [1.272085, 2.203316, 6.231919], [2.54417, 4.406632, 6.231919], [5.08834, 2.937755, 8.309225], [3.816255, 0.734439, 8.309225], [2.54417, 2.937755, 8.309225], [1.272085, 0.734439, 8.309225], [1.272085, 3.672193, 10.386531], [0.0, 1.468877, 10.386531], [3.816255, 3.672193, 10.386531], [2.54417, 1.468877, 10.386531]]}, "relaxed_by_dft_angstrom": {"symbols": ["Cu", "Cu", "Cu", "Cu", "Pt", "Cu", "Cu", "Cu", "Cu", "Cu", "Cu", "Cu", "Cu", "Cu", "Cu", "Cu", "Cu", "Cu", "Cu", "Cu", "Cu", "Cu", "Cu", "Cu"], "cell": [[5.08834, 0.0, 0.0], [2.54417, 4.406632, 0.0], [-1.272085, 0.734439, 12.463838]], "positions": [[-0.009673, -0.004834, -0.045346], [1.271435, 2.21411, -0.045346], [2.553603, -0.005447, -0.043745], [3.816488, 2.203181, -0.017658], [1.271862, 0.734567, 2.085574], [2.544064, 2.937816, 2.080286], [3.8161, 0.734647, 2.080498], [5.088082, 2.937784, 2.080498], [2.556787, 1.475765, 4.205411], [3.816598, 3.657823, 4.205411], [5.075464, 1.476312, 4.204596], [6.360018, 3.672428, 4.174605], [3.816369, 2.20325, 6.251743], [5.091862, 4.404599, 6.249411], [1.272006, 2.207218, 6.246491], [2.540752, 4.40475, 6.246491], [5.088678, 2.936864, 8.306227], [3.817195, 0.734591, 8.306227], [2.544204, 2.937735, 8.307904], [1.271492, 0.734781, 8.29863], [1.272918, 3.671713, 10.365495], [0.001451, 1.46804, 10.363395], [3.815945, 3.673295, 10.365789], [2.543061, 1.468595, 10.365789]]}}, {"cell": "close-packed stack, one Pt in layer 3 from a fault", "k_mesh": [17, 17, 6], "energy_eV": -165055.74146797368, "stress_GPa": [[-0.1356, -0.0037, -0.0366], [-0.0037, -0.1399, 0.0211], [-0.0366, 0.0211, -0.0201]], "total_site_moment_bohr_magnetons": 0.0, "start_made_by": "the ideal lattice", "start_angstrom": {"symbols": ["Cu", "Cu", "Cu", "Cu", "Cu", "Cu", "Cu", "Cu", "Pt", "Cu", "Cu", "Cu", "Cu", "Cu", "Cu", "Cu", "Cu", "Cu", "Cu", "Cu", "Cu", "Cu", "Cu", "Cu"], "cell": [[5.08834, 0.0, -0.0], [2.54417, 4.406632, -0.0], [-1.272085, 0.734439, 12.463838]], "positions": [[0.0, 0.0, 0.0], [1.272085, 2.203316, -0.0], [2.54417, 0.0, -0.0], [3.816255, 2.203316, -0.0], [1.272085, 0.734439, 2.077306], [2.54417, 2.937755, 2.077306], [3.816255, 0.734439, 2.077306], [5.08834, 2.937755, 2.077306], [2.54417, 1.468877, 4.154613], [3.816255, 3.672193, 4.154613], [5.08834, 1.468877, 4.154613], [6.360425, 3.672193, 4.154613], [3.816255, 2.203316, 6.231919], [5.08834, 4.406632, 6.231919], [1.272085, 2.203316, 6.231919], [2.54417, 4.406632, 6.231919], [5.08834, 2.937755, 8.309225], [3.816255, 0.734439, 8.309225], [2.54417, 2.937755, 8.309225], [1.272085, 0.734439, 8.309225], [1.272085, 3.672193, 10.386531], [0.0, 1.468877, 10.386531], [3.816255, 3.672193, 10.386531], [2.54417, 1.468877, 10.386531]]}, "relaxed_by_dft_angstrom": {"symbols": ["Cu", "Cu", "Cu", "Cu", "Cu", "Cu", "Cu", "Cu", "Pt", "Cu", "Cu", "Cu", "Cu", "Cu", "Cu", "Cu", "Cu", "Cu", "Cu", "Cu", "Cu", "Cu", "Cu", "Cu"], "cell": [[5.08834, 0.0, 0.0], [2.54417, 4.406632, 0.0], [-1.272085, 0.734439, 12.463838]], "positions": [[-0.000789, 0.000455, -0.015276], [1.268615, 2.20532, -0.014784], [2.544603, -0.003267, -0.0136], [3.819301, 2.204574, -0.0136], [1.260004, 0.727976, 2.033225], [2.543727, 2.951448, 2.033225], [3.828081, 0.727611, 2.033943], [5.088426, 2.937705, 2.061525], [2.544197, 1.468862, 4.155662], [3.816251, 3.672195, 4.155914], [5.088323, 1.468823, 4.155641], [6.360464, 3.672235, 4.155641], [3.828355, 2.209626, 6.279524], [5.088926, 4.392998, 6.279524], [1.259921, 2.210339, 6.277891], [2.543765, 4.406866, 6.250526], [5.088944, 2.937406, 8.324722], [3.819687, 0.732457, 8.324733], [2.54374, 2.941215, 8.320419], [1.268874, 0.733081, 8.320419], [1.272185, 3.670553, 10.38616], [0.001471, 1.469611, 10.38616], [3.816552, 3.672022, 10.38203], [2.543134, 1.469475, 10.378752]]}}], "run_times": ["r²SCAN equation of state in the DFT code (1 atoms): 16 s on 16 vCPUs (Intel Xeon).", "vibrations with the learned potential PET-OMat (108 atoms): 66 s on 16 vCPUs (Intel Xeon).", "search for sites, and vibrations, with the learned potential PET-OMat (108 atoms): 95 s on 16 vCPUs (AMD EPYC).", "r²SCAN relaxation, 4 runs (24 to 108 atoms): 39 to 106 s each on 16 vCPUs (AMD EPYC).", "r²SCAN relaxation, 4 runs (24 atoms): 69 to 470 s each on 60 vCPUs (AMD EPYC).", "search for states of lower symmetry with the learned potential PET-OMat (24 atoms): 21 s on 16 vCPUs (AMD EPYC)."]}